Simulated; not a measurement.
{"formula": "C13H8AgF3N4O3S2", "space_group": "P-1", "property": "Bader charges", "method": {"name": "r²SCAN+rVV10, with Bader's analysis of the density", "program": "our DFT code", "known_error": "In our tests on over 100 crystals, our DFT code's and VASP's mean charges of an element differed by 0.01 e in the median, and by about 0.3 e at most, in perchlorates, where our DFT code's match a calculation with all the electrons."}, "notes": ["Sites are numbered by element in the order of the structure's list, and are given only where an element's atoms differ by 0.05 e or more.", "A Bader charge is not an oxidation state: in a salt it's usually smaller, and in an alloy it also counts how the atoms share the space.", "Our own script averages the atoms' charges, and gives any maximum of the density on a bond between two like atoms of a non-metal or metalloid to those atoms.", "The remaining notes are on the crystal's structure and ground state.", "r²SCAN+rVV10 puts Cu's and Ag's filled d levels too high, so such a compound's gap is typically 0.6 to 1.1 eV too narrow, and can close."], "values": {"mean_charges_e": {"Ag": 0.64, "C": 0.36, "O": -1.4, "N": -0.99, "H": 0.13, "S": 1.91, "F": -0.68}, "charges_of_unlike_sites_e": {"C1": 0.43, "C2": 0.43, "C3": 1.8, "C4": 0.52, "C5": 0.0, "C6": 0.01, "C7": 0.52, "C8": 0.01, "C9": -0.03, "C10": -0.02, "C11": 0.53, "C12": 0.53, "C13": -0.01, "N1": -0.68, "N2": -0.69, "N3": -1.3, "N4": -1.3, "H1": 0.12, "H2": 0.13, "H3": 0.15, "H4": 0.13, "H5": 0.12, "H6": 0.09, "H7": 0.14, "H8": 0.13, "S1": 0.33, "S2": 3.5}, "mean_basin_volumes_Å3": {"Ag": 22.2, "C": 9.3, "O": 18.0, "N": 13.4, "H": 5.7, "S": 13.9, "F": 15.4}}, "structure": {"cell": {"a": 6.378, "b": 10.561, "c": 11.235, "alpha": 83.86, "beta": 90.35, "gamma": 85.07}, "sites": [["Ag", "1a", 0, 0, 0], ["Ag", "1g", 0, 0.5, 0.5], ["C", "2i", 0.0931, 0.2794, 0.0857], ["C", "2i", 0.2196, 0.636, 0.8269], ["C", "2i", 0.2346, 0.091, 0.5802], ["C", "2i", 0.2689, 0.512, 0.2744], ["C", "2i", 0.2981, 0.2181, 0.0592], ["C", "2i", 0.386, 0.2355, 0.9455], ["C", "2i", 0.3903, 0.9148, 0.8767], ["C", "2i", 0.3944, 0.5987, 0.7521], ["C", "2i", 0.3968, 0.6461, 0.6313], ["C", "2i", 0.4144, 0.1408, 0.1493], ["C", "2i", 0.4164, 0.8242, 0.0728], ["C", "2i", 0.4308, 0.3875, 0.4361], ["C", "2i", 0.4345, 0.4829, 0.2004], ["O", "2i", 0.0283, 0.1186, 0.7767], ["O", "2i", 0.1322, 0.7777, 0.4111], ["O", "2i", 0.1747, 0.3068, 0.6739], ["N", "2i", 0.0318, 0.6476, 0.9917], ["N", "2i", 0.2083, 0.6, 0.9422], ["N", "2i", 0.2652, 0.4645, 0.3903], ["N", "2i", 0.3053, 0.8984, 0.9856], ["H", "2i", 0.1321, 0.5734, 0.2401], ["H", "2i", 0.27, 0.7096, 0.5879], ["H", "2i", 0.3011, 0.2926, 0.8719], ["H", "2i", 0.2963, 0.9761, 0.8099], ["H", "2i", 0.3426, 0.8135, 0.1596], ["H", "2i", 0.3551, 0.1221, 0.2391], ["H", "2i", 0.4264, 0.5208, 0.1069], ["H", "2i", 0.423, 0.3513, 0.5297], ["S", "2i", 0.0057, 0.7358, 0.7711], ["S", "2i", 0.0551, 0.1967, 0.6638], ["F", "2i", 0.1733, 0.9726, 0.588], ["F", "2i", 0.2393, 0.1356, 0.4641], ["F", "2i", 0.4319, 0.0837, 0.6242]], "relaxed_in": "r²SCAN+rVV10", "starting_structure": "a measured one from the Crystallography Open Database"}, "ground_state": {"method": "r²SCAN+rVV10", "program": "our DFT code", "energy_above_hull_meV_per_atom": 316, "magnetic_order": "none"}, "notes_on_the_results": {"notes": ["The remaining notes are on the crystal's structure and ground state.", "Its volume ends 6% smaller than in the measured structure from which it began. The calculation leaves out thermal and zero-point expansion."]}, "run_times": {"this_property": ["Our DFT code, r²SCAN+rVV10 single point with Bader charges (68 atoms, 60 k-points): 66 s on 16 vCPUs (AMD EPYC)."]}}